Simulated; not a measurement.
{"material": "In(101) on Si-ended La₂SiO₅(010) (X1 oxyorthosilicate structure)", "family": "metal films on oxides and halides", "design": {"metal": "In(101)", "substrate": "La2SiO5(010):Si"}, "interface": "In(101) on Si-ended La₂SiO₅(010) (X1 oxyorthosilicate structure)", "metal_structure": "body-centred tetragonal", "model": "A clean film on a clean face, at 0 K. It is strained to a common cell with at least six of its atoms to a layer, and never to a smaller one or a multiple of that, even where the two lattices match, so it usually meets the face at many different sites. The work of adhesion is the work to part them, or twice the metal's surface energy if that is less. The contact angle follows from it by the Young–Dupré equation.", "method": "r²SCAN+rVV10 with PAW at 450 eV, in the DFT code. The learned potential PET-MAD searched for the face's reconstruction and the film's placing, and DFT relaxed the lowest that it found, with the ceramic's lower half held and the film's outer layers rigid. There is no dipole correction. Each material's crystal and surface energy, and an insulator's band edges, were calculated once beforehand, and aren't among this design's timed runs.", "check_against_measurements": {"summary": "The work of adhesion was compared with published wetting, mostly read at second hand (Harding 1970, Ogino 1973, Li 1992, Gladkikh 2015, and others). Nearly all is of liquid drops, whose works were divided by 0.78, the median ratio of the liquids' measured tensions to the calculated surface energies. On 46 pairs, changes were 0.73 J/m² off, against 0.84 for predicting none, but changes of substrate alone were no better than predicting none, and Fe, Co and Ni on silica came out about 1 J/m² too low. So the least change is supported only for a change of metal. A single contact angle, fitted to all pairs, does better, at 0.60. Pairs that reacted in the laboratory were left out, though some are allowed here, such as Ti on MgO. The angle was not scored, and the height and the barrier are unchecked. Three pairs that were found later, on Y₂O₃ and BaTiO₃, were missed by 0.4 to 0.6 J/m², and leave those figures nearly as they are. Only 16 of the listed crystals were compared, so the rest are unchecked, as are films of Sb, Bi and compounds.", "properties": {"work of adhesion": {"bar": "missed, with an error in a change of 0.73 J/m² where at most 0.45 was allowed, and 73% of signs right where 80% were needed", "least_change_taken_as_resolved": "0.8 J/m²"}}, "failed": {"a work of adhesion's change between two substrates": "an error in a change of 0.68 J/m², against a bar of 0.45 and 0.60 for predicting no change"}}, "known_limit": "The work to part is the strained film's, while the metal's surface energy is the unstrained one. The contact angle, the cap on the work of adhesion and any interface energy therefore mix the two, and may be biased where the strain changes the film's area by over 5%, as it does in this cell. The size of that bias wasn't calculated.", "warnings": ["This face's ending names its highest atoms, or an ionic crystal's highest cation, which needn't make up its whole outer plane."], "caution": "Some of these results are doubtful; see the notes after them.", "work_of_adhesion_J_per_m2": 0.5, "work_to_part_J_per_m2": 0.5, "work_to_part_before_sides_relax_J_per_m2": 0.68, "work_to_part_by_PET_MAD_J_per_m2": 0.3, "given_back_as_sides_relax_J_per_m2": {"film": 0.07, "ceramic": 0.1}, "contact_angle_degrees": 91, "metal_surface_energy_J_per_m2": 0.52, "ceramic_surface_energy_mean_of_both_faces_J_per_m2": 1.41, "first_layer_above_highest_ceramic_atom_angstrom": 2.19, "first_layer_to_nearest_ceramic_atom": {"In–La": {"least_angstrom": 3.7, "mean_angstrom": 4.09, "film_atoms": 12, "film_atoms_near_the_least": 5, "near_means_within_angstrom": 0.35}, "In–O": {"least_angstrom": 2.3, "mean_angstrom": 3.19, "film_atoms": 12, "film_atoms_near_the_least": 4, "near_means_within_angstrom": 0.35}, "In–Si": {"least_angstrom": 3.43, "mean_angstrom": 4.11, "film_atoms": 12, "film_atoms_near_the_least": 5, "near_means_within_angstrom": 0.35}}, "in_the_top_angstrom_of_a_cell_of_the_bare_face": "4 O and 1 Si", "area_angstrom2": 123.8, "film_principal_strains": [0.0536, 0.0311], "angle_as_laid_between_film_shortest_in_plane_bond_and_face_shortest_repeat_degrees": 61.9, "k_mesh": [4, 2, 1], "electron_barrier_with_HSE06_edges_eV": 1.94, "ceramic_HSE06_gap_on_its_mesh_eV": 6.28, "barrier_range_over_the_middle_atoms_eV": 0.78, "barrier_definition": "The bulk's HSE06 conduction edge, lined up on the electrostatic potential at the slab's middle atoms, less the slab's r²SCAN+rVV10 Fermi level. The range is the span of those atoms' line-ups. That span is between single sites of a thin, relaxed slab, and isn't the mean's error. In 173 test designs the innermost atoms alone moved the mean by at most about 0.25 eV.", "bulk_HSE06_and_r2SCAN_edges_seconds_on_16_CPUs": 377, "crystals": ["La₂SiO₅ is indexed in P21/c, with a = 9.288 Å, b = 7.463 Å, c = 7.031 Å, β = 108.5°, as DFT relaxed it. It started from the Materials Project's entry mp-5152, which PET-MAD relaxed first."], "structure_relaxed_by_PET_MAD": {"cell_angstrom": [[7.031, 0.0, 0.0], [1.126, 17.612, 0.0], [0.0, 0.0, 35.444]], "elements": ["La", "La", "O", "O", "O", "O", "La", "La", "O", "O", "O", "O", "La", "La", "O", "O", "O", "O", "La", "La", "Si", "Si", "O", "O", "O", "O", "O", "O", "O", "O", "Si", "Si", "La", "La", "O", "O", "O", "O", "La", "La", "O", "O", "O", "O", "La", "La", "O", "O", "O", "O", "La", "La", "Si", "Si", "O", "O", "O", "O", "O", "O", "O", "O", "Si", "Si", "La", "La", "O", "O", "O", "O", "La", "La", "O", "O", "O", "O", "La", "La", "O", "O", "O", "O", "La", "La", "Si", "Si", "O", "O", "O", "O", "O", "O", "O", "O", "Si", "Si", "La", "La", "O", "O", "O", "O", "La", "La", "O", "O", "O", "O", "La", "La", "O", "O", "O", "O", "La", "La", "Si", "Si", "O", "O", "O", "O", "O", "O", "O", "O", "Si", "Si", "In", "In", "In", "In", "In", "In", "In", "In", "In", "In", "In", "In", "In", "In", "In", "In", "In", "In", "In", "In", "In", "In", "In", "In", "In", "In", "In", "In", "In", "In", "In", "In", "In", "In", "In", "In", "In", "In", "In", "In", "In", "In", "In", "In", "In", "In", "In", "In"], "positions_angstrom": [[7.262, 4.058, 5.5], [4.309, 12.864, 5.5], [2.552, 3.244, 5.532], [6.63, 12.05, 5.532], [5.361, 5.214, 5.526], [2.408, 14.02, 5.526], [2.354, 1.111, 5.811], [6.432, 9.917, 5.811], [1.194, 8.275, 6.487], [5.273, 17.081, 6.487], [4.222, 10.434, 5.527], [0.144, 1.628, 5.527], [5.957, 1.136, 7.429], [3.004, 9.942, 7.429], [1.504, 5.578, 7.096], [5.582, 14.384, 7.096], [6.211, 3.433, 7.473], [3.258, 12.239, 7.473], [3.935, 4.529, 7.015], [0.982, 13.335, 7.015], [1.456, 7.134, 7.601], [5.534, 15.94, 7.601], [3.751, 1.999, 7.805], [0.798, 10.805, 7.805], [1.385, 1.006, 8.055], [5.464, 9.812, 8.055], [2.86, 7.541, 8.376], [6.939, 16.347, 8.376], [7.349, 7.122, 8.813], [4.396, 15.928, 8.813], [2.566, 1.809, 8.922], [6.645, 10.615, 8.922], [7.137, 4.657, 9.191], [4.184, 13.463, 9.191], [4.874, 5.478, 9.228], [1.921, 14.284, 9.228], [2.184, 3.332, 9.354], [6.262, 12.138, 9.354], [5.084, 7.829, 9.542], [2.131, 16.635, 9.542], [6.316, 0.836, 10.131], [3.363, 9.642, 10.131], [2.873, 0.88, 10.206], [6.952, 9.686, 10.206], [1.556, 7.848, 10.911], [5.635, 16.654, 10.911], [5.946, 3.371, 11.02], [2.994, 12.177, 11.02], [1.389, 5.478, 11.103], [5.468, 14.284, 11.103], [3.622, 4.504, 10.999], [7.7, 13.31, 10.999], [6.129, 1.794, 11.424], [3.176, 10.6, 11.424], [3.756, 7.014, 11.508], [7.834, 15.82, 11.508], [6.229, 7.628, 11.762], [3.276, 16.434, 11.762], [4.873, 1.211, 12.289], [1.92, 10.017, 12.289], [0.327, 1.808, 12.521], [4.405, 10.614, 12.521], [4.974, 7.032, 12.609], [2.021, 15.838, 12.609], [0.473, 4.354, 12.968], [4.555, 13.158, 12.97], [2.725, 3.413, 12.989], [6.812, 12.211, 12.999], [5.168, 5.477, 13.047], [2.214, 14.287, 13.059], [2.554, 1.024, 13.049], [6.636, 9.826, 13.061], [1.063, 7.922, 13.954], [5.147, 16.72, 13.944], [4.67, 7.961, 13.884], [1.724, 16.779, 13.876], [6.081, 1.153, 14.696], [3.138, 9.966, 14.711], [1.82, 5.496, 14.847], [5.912, 14.293, 14.843], [6.276, 3.538, 14.81], [3.331, 12.34, 14.81], [3.977, 4.224, 14.837], [1.028, 13.01, 14.859], [1.476, 7.048, 15.231], [5.568, 15.846, 15.22], [3.866, 1.767, 15.349], [0.934, 10.555, 15.424], [1.414, 1.251, 15.28], [5.521, 10.032, 15.296], [2.669, 7.816, 16.068], [6.766, 16.616, 16.046], [7.337, 6.885, 16.391], [4.401, 15.689, 16.38], [2.553, 1.731, 16.311], [6.63, 10.523, 16.363], [7.288, 4.419, 16.89], [4.363, 13.231, 16.904], [4.843, 5.26, 16.85], [1.91, 14.066, 16.85], [2.488, 3.217, 16.95], [6.568, 12.016, 16.987], [5.081, 7.532, 16.264], [2.147, 16.324, 16.242], [6.479, 1.824, 17.133], [3.618, 10.672, 17.121], [2.514, 0.583, 17.502], [6.54, 9.381, 17.569], [1.774, 7.878, 18.47], [5.906, 16.716, 18.447], [6.177, 3.702, 18.894], [3.247, 12.516, 18.906], [2.0, 5.615, 18.408], [6.125, 14.461, 18.396], [3.77, 4.391, 18.747], [7.882, 13.212, 18.777], [6.417, 2.103, 18.725], [3.442, 10.912, 18.709], [4.426, 8.012, 18.478], [1.515, 16.858, 18.453], [6.727, 8.345, 19.858], [3.839, 17.186, 19.788], [5.248, 1.275, 19.474], [2.154, 10.139, 19.315], [0.901, 1.681, 19.349], [4.874, 10.42, 19.443], [5.591, 9.039, 18.969], [1.574, 0.259, 18.907], [9.327, 19.806, 22.239], [11.379, 24.961, 21.932], [9.112, 14.853, 22.157], [10.962, 17.297, 22.067], [12.332, 21.936, 22.399], [9.229, 22.706, 21.818], [10.111, 27.64, 21.648], [10.838, 12.372, 22.166], [13.08, 14.994, 21.996], [6.325, 19.101, 21.833], [14.401, 24.997, 21.889], [6.789, 11.942, 22.187], [10.33, 23.072, 24.661], [12.271, 25.742, 24.66], [9.171, 16.777, 24.68], [11.295, 19.853, 24.729], [14.169, 22.865, 24.593], [8.704, 26.002, 24.45], [9.168, 11.1, 24.712], [11.024, 14.026, 24.742], [12.852, 16.847, 24.686], [7.682, 19.651, 24.79], [12.512, 10.942, 24.712], [7.403, 13.848, 24.715], [7.917, 21.679, 27.245], [9.863, 24.615, 27.245], [7.542, 15.809, 27.245], [9.487, 18.744, 27.245], [11.433, 21.679, 27.245], [13.378, 24.615, 27.245], [7.166, 9.938, 27.245], [9.112, 12.873, 27.245], [11.058, 15.809, 27.245], [13.003, 18.744, 27.245], [10.682, 9.938, 27.245], [12.628, 12.873, 27.245], [9.789, 20.796, 29.944], [11.735, 23.731, 29.944], [9.414, 14.925, 29.944], [11.36, 17.86, 29.944], [13.305, 20.796, 29.944], [8.219, 23.731, 29.944], [10.165, 26.666, 29.944], [10.984, 11.99, 29.944], [12.93, 14.925, 29.944], [7.844, 17.86, 29.944], [13.68, 26.666, 29.944], [7.468, 11.99, 29.944]]}, "structure_relaxed_by_DFT": {"cell_angstrom": [[7.031, 0.0, 0.0], [1.126, 17.612, 0.0], [0.0, 0.0, 35.444]], "elements": ["La", "La", "O", "O", "O", "O", "La", "La", "O", "O", "O", "O", "La", "La", "O", "O", "O", "O", "La", "La", "Si", "Si", "O", "O", "O", "O", "O", "O", "O", "O", "Si", "Si", "La", "La", "O", "O", "O", "O", "La", "La", "O", "O", "O", "O", "La", "La", "O", "O", "O", "O", "La", "La", "Si", "Si", "O", "O", "O", "O", "O", "O", "O", "O", "Si", "Si", "La", "La", "O", "O", "O", "O", "La", "La", "O", "O", "O", "O", "La", "La", "O", "O", "O", "O", "La", "La", "Si", "Si", "O", "O", "O", "O", "O", "O", "O", "O", "Si", "Si", "La", "La", "O", "O", "O", "O", "La", "La", "O", "O", "O", "O", "La", "La", "O", "O", "O", "O", "La", "La", "Si", "Si", "O", "O", "O", "O", "O", "O", "O", "O", "Si", "Si", "In", "In", "In", "In", "In", "In", "In", "In", "In", "In", "In", "In", "In", "In", "In", "In", "In", "In", "In", "In", "In", "In", "In", "In", "In", "In", "In", "In", "In", "In", "In", "In", "In", "In", "In", "In", "In", "In", "In", "In", "In", "In", "In", "In", "In", "In", "In", "In"], "positions_angstrom": [[7.262, 4.058, 5.5], [4.309, 12.864, 5.5], [2.552, 3.244, 5.532], [6.63, 12.05, 5.532], [5.361, 5.214, 5.526], [2.408, 14.02, 5.526], [2.354, 1.111, 5.811], [6.432, 9.917, 5.811], [1.194, 8.275, 6.487], [5.273, 17.081, 6.487], [4.222, 10.434, 5.527], [0.144, 1.628, 5.527], [5.957, 1.136, 7.429], [3.004, 9.942, 7.429], [1.504, 5.578, 7.096], [5.582, 14.384, 7.096], [6.211, 3.433, 7.473], [3.258, 12.239, 7.473], [3.935, 4.529, 7.015], [0.982, 13.335, 7.015], [1.456, 7.134, 7.601], [5.534, 15.94, 7.601], [3.751, 1.999, 7.805], [0.798, 10.805, 7.805], [1.385, 1.006, 8.055], [5.464, 9.812, 8.055], [2.86, 7.541, 8.376], [6.939, 16.347, 8.376], [7.349, 7.122, 8.813], [4.396, 15.928, 8.813], [2.566, 1.809, 8.922], [6.645, 10.615, 8.922], [7.137, 4.657, 9.191], [4.184, 13.463, 9.191], [4.874, 5.478, 9.228], [1.921, 14.284, 9.228], [2.184, 3.332, 9.354], [6.262, 12.138, 9.354], [5.084, 7.829, 9.542], [2.131, 16.635, 9.542], [6.316, 0.836, 10.131], [3.363, 9.642, 10.131], [2.873, 0.88, 10.206], [6.952, 9.686, 10.206], [1.556, 7.848, 10.911], [5.635, 16.654, 10.911], [5.946, 3.371, 11.02], [2.994, 12.177, 11.02], [1.389, 5.478, 11.103], [5.468, 14.284, 11.103], [3.622, 4.504, 10.999], [7.7, 13.31, 10.999], [6.129, 1.794, 11.424], [3.176, 10.6, 11.424], [3.756, 7.014, 11.508], [7.834, 15.82, 11.508], [6.229, 7.628, 11.762], [3.276, 16.434, 11.762], [4.873, 1.211, 12.289], [1.92, 10.017, 12.289], [0.327, 1.808, 12.521], [4.405, 10.614, 12.521], [4.974, 7.032, 12.609], [2.021, 15.838, 12.609], [0.471, 4.347, 12.973], [4.552, 13.151, 12.972], [2.735, 3.417, 12.958], [6.818, 12.212, 12.964], [5.166, 5.477, 13.05], [2.211, 14.286, 13.063], [2.551, 1.018, 13.06], [6.635, 9.819, 13.07], [1.097, 7.91, 13.885], [5.176, 16.71, 13.873], [4.69, 7.977, 13.877], [1.743, 16.795, 13.87], [6.078, 1.154, 14.694], [3.138, 9.965, 14.702], [1.834, 5.482, 14.812], [5.926, 14.283, 14.801], [6.271, 3.55, 14.797], [3.325, 12.348, 14.792], [3.974, 4.21, 14.856], [1.024, 12.998, 14.872], [1.483, 7.041, 15.18], [5.569, 15.841, 15.165], [3.855, 1.755, 15.33], [0.924, 10.542, 15.396], [1.403, 1.262, 15.248], [5.513, 10.032, 15.26], [2.668, 7.811, 16.028], [6.756, 16.614, 16.007], [7.326, 6.88, 16.316], [4.385, 15.679, 16.303], [2.538, 1.725, 16.294], [6.618, 10.515, 16.336], [7.294, 4.429, 16.899], [4.363, 13.244, 16.904], [4.873, 5.267, 16.823], [1.928, 14.062, 16.82], [2.479, 3.212, 16.927], [6.552, 12.012, 16.945], [5.085, 7.526, 16.244], [2.142, 16.309, 16.222], [6.482, 1.85, 17.094], [3.63, 10.69, 17.08], [2.492, 0.567, 17.472], [6.536, 9.374, 17.536], [1.761, 7.894, 18.444], [5.882, 16.713, 18.422], [6.187, 3.694, 18.888], [3.26, 12.515, 18.884], [1.974, 5.622, 18.356], [6.102, 14.448, 18.359], [3.78, 4.412, 18.758], [7.874, 13.195, 18.786], [6.4, 2.088, 18.692], [3.444, 10.908, 18.672], [4.414, 8.016, 18.443], [1.485, 16.846, 18.416], [6.725, 8.341, 19.818], [3.82, 17.153, 19.736], [5.212, 1.259, 19.401], [2.151, 10.134, 19.255], [0.876, 1.656, 19.324], [4.876, 10.422, 19.406], [5.585, 9.037, 18.939], [1.55, 0.24, 18.876], [9.353, 19.77, 22.226], [11.432, 24.844, 21.838], [9.017, 14.732, 22.057], [10.889, 17.211, 22.047], [12.389, 21.844, 22.425], [9.236, 22.665, 21.745], [10.215, 27.561, 21.67], [10.929, 12.308, 22.12], [12.878, 14.865, 22.035], [6.298, 19.016, 21.842], [14.418, 24.946, 21.837], [6.9, 11.856, 22.215], [10.377, 23.094, 24.59], [12.249, 25.706, 24.586], [9.027, 16.716, 24.577], [11.261, 19.817, 24.686], [14.28, 22.841, 24.516], [8.636, 26.004, 24.391], [9.149, 11.046, 24.686], [10.88, 13.987, 24.695], [12.735, 16.822, 24.651], [7.684, 19.629, 24.737], [12.45, 10.904, 24.673], [7.361, 13.827, 24.686], [7.92, 21.705, 27.193], [9.866, 24.64, 27.193], [7.545, 15.834, 27.193], [9.49, 18.77, 27.193], [11.436, 21.705, 27.193], [13.381, 24.64, 27.193], [7.169, 9.964, 27.193], [9.115, 12.899, 27.193], [11.06, 15.834, 27.193], [13.006, 18.77, 27.193], [10.685, 9.964, 27.193], [12.631, 12.899, 27.193], [9.792, 20.822, 29.892], [11.738, 23.757, 29.892], [9.417, 14.951, 29.892], [11.362, 17.886, 29.892], [13.308, 20.822, 29.892], [8.222, 23.757, 29.892], [10.168, 26.692, 29.892], [10.987, 12.016, 29.892], [12.932, 14.951, 29.892], [7.847, 17.886, 29.892], [13.683, 26.692, 29.892], [7.471, 12.016, 29.892]]}, "notes_on_the_results": {"warnings": ["The first layer's atoms have moved sideways against one another by 1.1 Å in rms, so that layer has turned or rearranged under the rest of the film, and the results are for that structure. In PET-MAD this placing takes 0.30 J/m² to part, against a median of 0.27 for all 16."]}, "run_times": ["search of a film's placings with PET-MAD (176 atoms): 166 s on 16 vCPUs (Intel Xeon).", "r²SCAN+rVV10 relaxation of a slab, 5 runs (48 to 176 atoms): 135 to 1,030 s each on 16 vCPUs (AMD EPYC, Intel Xeon).", "r²SCAN+rVV10 levels of a slab (176 atoms): 445 s on 16 vCPUs (Intel Xeon)."]}